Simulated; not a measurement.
{"material": "Pm-3m Pd₃Sn(100) on Im-3m Mo(100)", "family": "joints between two conductors", "design": {"substrate": "Mo", "film": "Pd3Sn", "fit": 1}, "method": "One abrupt interface between two stoichiometric slabs in vacuum, at 0 K, with the film strained to the substrate. Indices are on the axes of each space group's standard setting. Each crystal was relaxed beforehand in r²SCAN+rVV10 in VASP. The learned potential PET-MAD ranked its faces and endings, and with D3 chose the arrangement, and but for magnetic metals and some other magnets set the film's thinning and inner displacements and each slab's far face, which DFT holds as they are. r²SCAN+rVV10 in our DFT code (PAW, 480 eV, dipole correction) relaxed up to 6 Å on each side of the interface, and the same atoms of each slab alone, for up to three pairs of endings. The values are those of the pair with the highest work of separation less the cost of its two cuts, which is the potential's less what the bare slabs gain in DFT.", "check_against_measurements": {"summary": "The works were compared with published values for 30 pairs. The 6 pairs of solid elements, whose values rest on estimated surface energies, were 0.27 J/m² off (root mean square), but the 24 of a metal on a carbide, nitride or boride, mostly measured as liquid drops and then raised by 28% (the median by which the solid metals' calculated surface energies exceed their liquids' measured surface tensions), were 1.3 J/m² too high on average, and their differences hardly beat predicting none (1.15 against 1.26 J/m²). The work functions of 41 faces, nearly all of elements, were 0.31 eV off, and 0.11 eV too low on average. Works between other compounds, and the distance, are unchecked. About a fifth of the library was added after this comparison: most of its magnets, ordered alloys and semimetals, every crystal of over 24 atoms, and those with Pr, Nd or a noble gas.", "properties": {"work of separation": {"bar": "missed, with an error in a change of 1.18 J/m², against a bar of 0.45 and 1.44 for predicting no change", "least_change_taken_as_resolved": "1.45 J/m²"}, "contact potential": {"bar": "missed, with an error in a change of 0.41 eV, against a bar of 0.30 and 0.82 for predicting no change", "least_change_taken_as_resolved": "0.45 eV"}}}, "warnings": ["Nothing tests how far the two crystals would react in time, or whether this interface could be grown. Other faces, endings or oxygen contents can give very different values."], "substrate": {"formula": "Mo", "space_group": "Im-3m", "lattice_lengths_A": [3.149, 3.149, 3.149], "face": "(100)", "cells_in_the_ending": 1, "outer_planes_before_relaxing": "Mo, Mo at 1.6 Å", "bare_work_function_eV": 4.02}, "film": {"formula": "Pd3Sn", "space_group": "Pm-3m", "lattice_lengths_A": [3.993, 3.993, 3.993], "face": "(100)", "cells_in_the_ending": 1, "outer_planes_before_relaxing": "Pd₂, PdSn at 2.0 Å", "on_the_relaxed_bare_face": "each element's outermost atom lies at a depth of 0.0 Å for Pd and 1.8 Å for Sn", "note": "The lattice lengths are the unstrained crystal's, and the bare levels the strained film's.", "bare_work_function_eV": 4.99}, "fit": "5 cells of Pd₃Sn(100) on 8 of Mo(100), with [02-1] along [01-1], in 79.3 Å² and 124 atoms; the film is strained by −0.2% and −0.2% in the plane and +0.4% along its normal", "values": {"work_of_separation_J_per_m2": 4.03, "shortest_distance_across_A": 2.52, "contact_potential_eV": 0.98}, "standard_errors": {}, "definitions": {"work_of_separation_J_per_m2": "The energy to part the interface into two relaxed slabs, with the film still strained.", "shortest_distance_across_A": "The shortest distance between an atom of the substrate and one of the film.", "contact_potential_eV": "The film's work function less the substrate's, on the bare faces that join."}, "search": ["the learned potential PET-MAD, with D3's dispersion, relaxed 32 placings of 2 pairs of endings, and has a work of separation of 4.33 J/m² for this one", "Pd₃Sn ends, before relaxing and in one cell of its face, in Pd₂, PdSn at 2.0 Å"], "other_endings": ["in the same DFT with Pd₃Sn ending in PdSn, Pd₂ at 2.0 Å, which ranks 0.90 J/m² behind: contact potential +0.10 eV and work of separation 3.12 J/m², with a bare work function of 4.12 eV for Pd₃Sn and Pd–Mo nearest across (its joined cell's furthest atom, of Mo, moved 0.31 Å)"], "bonding": "shortest distance across 2.52 Å (Pd–Mo, the film's atom first); contacts within 1.17 times their covalent radii and 0.7 Å of both atoms' shortest: Pd–Mo 32.8 per nm² at 2.52–3.08 Å", "structure": {"cell_A": [[6.298, 6.298, 0.0], [-6.298, 6.298, 0.0], [0.0, 0.0, 35.84]], "symbols": "Mo Mo Mo Mo Mo Mo Mo Mo Mo Mo Mo Mo Mo Mo Mo Mo Mo Mo Mo Mo Mo Mo Mo Mo Mo Mo Mo Mo Mo Mo Mo Mo Mo Mo Mo Mo Mo Mo Mo Mo Mo Mo Mo Mo Mo Mo Mo Mo Mo Mo Mo Mo Mo Mo Mo Mo Mo Mo Mo Mo Mo Mo Mo Mo Pd Sn Pd Pd Pd Sn Pd Pd Pd Sn Pd Pd Pd Sn Pd Pd Pd Sn Pd Pd Pd Sn Pd Pd Pd Sn Pd Pd Pd Sn Pd Pd Pd Sn Pd Pd Pd Sn Pd Pd Pd Sn Pd Pd Pd Sn Pd Pd Pd Sn Pd Pd Pd Sn Pd Pd Pd Sn Pd Pd", "substrate_atoms": 64, "positions_from_the_learned_potential_A": [[-1.56, 4.73, 6.51], [-3.15, 3.15, 7.86], [-1.57, 4.72, 9.52], [-3.15, 3.15, 11.05], [-1.58, 4.73, 12.65], [3.15, 9.44, 14.18], [-1.58, 4.73, 15.79], [2.98, 9.34, 17.25], [-1.56, 7.88, 6.51], [-3.15, 6.3, 7.86], [-1.57, 7.87, 9.52], [-3.15, 6.3, 11.05], [-1.58, 7.87, 12.66], [-3.14, 6.3, 14.18], [-1.58, 7.87, 15.88], [-3.04, 6.15, 17.25], [-4.71, 7.88, 6.51], [-6.29, 6.3, 7.86], [-4.72, 7.87, 9.52], [0.0, 0.0, 11.05], [1.57, 1.58, 12.65], [-0.01, 0.02, 14.18], [1.57, 1.58, 15.79], [-6.15, 6.41, 17.25], [1.58, 4.73, 6.51], [0.0, 3.15, 7.86], [1.58, 4.72, 9.52], [0.0, 3.15, 11.05], [1.57, 4.72, 12.66], [-0.01, 3.15, 14.19], [1.57, 4.73, 15.82], [-0.13, 3.33, 17.28], [1.58, 7.88, 6.51], [0.0, 6.3, 7.86], [1.58, 7.87, 9.52], [0.0, 6.3, 11.05], [1.57, 7.87, 12.65], [-0.0, 6.31, 14.19], [1.57, 7.88, 15.79], [0.16, 6.42, 17.27], [-4.71, 4.73, 6.51], [0.0, 9.45, 7.86], [-4.72, 4.72, 9.52], [-0.0, 9.45, 11.05], [1.57, 11.02, 12.66], [-0.01, 9.45, 14.18], [1.57, 11.02, 15.8], [-0.11, 9.61, 17.25], [-1.56, 11.03, 6.51], [-3.15, 9.45, 7.86], [-1.57, 11.02, 9.52], [3.15, 3.15, 11.05], [4.72, 4.72, 12.65], [-3.15, 9.44, 14.18], [4.72, 4.72, 15.79], [2.98, 3.04, 17.27], [-1.56, 1.58, 6.51], [3.15, 6.3, 7.86], [-1.57, 1.58, 9.52], [3.15, 6.3, 11.05], [4.72, 7.87, 12.66], [3.16, 6.3, 14.18], [4.72, 7.88, 15.88], [3.27, 6.14, 17.27], [0.33, 7.25, 29.33], [-0.93, 9.76, 29.3], [0.96, 9.13, 27.36], [-1.56, 7.87, 27.36], [0.32, 7.24, 25.37], [-0.93, 9.76, 25.33], [0.97, 9.13, 23.36], [-1.57, 7.87, 23.43], [0.21, 7.28, 21.36], [-0.94, 9.72, 21.38], [1.05, 9.11, 19.43], [-1.57, 7.88, 18.99], [4.1, 5.99, 29.33], [2.84, 8.5, 29.3], [-1.56, 1.57, 27.36], [2.22, 6.61, 27.36], [4.1, 5.98, 25.37], [2.84, 8.5, 25.33], [-1.56, 1.58, 23.43], [2.19, 6.62, 23.34], [4.13, 6.1, 21.36], [2.89, 8.5, 21.37], [-1.57, 1.58, 18.99], [2.09, 6.64, 19.45], [-0.93, 3.47, 29.33], [-2.19, 5.98, 29.3], [-0.3, 5.35, 27.36], [-2.82, 4.09, 27.36], [-0.94, 3.47, 25.37], [-2.19, 5.98, 25.33], [-0.31, 5.34, 23.34], [-2.82, 4.11, 23.36], [-0.97, 3.35, 21.36], [-2.19, 6.03, 21.37], [-0.33, 5.24, 19.46], [-2.79, 4.2, 19.43], [-3.45, 8.51, 29.33], [1.59, 4.72, 29.3], [3.48, 4.09, 27.36], [0.96, 2.83, 27.36], [-3.46, 8.5, 25.37], [1.58, 4.72, 25.33], [3.47, 4.12, 23.34], [0.97, 2.84, 23.34], [-3.34, 8.47, 21.36], [1.58, 4.73, 21.37], [3.5, 4.21, 19.45], [1.07, 2.81, 19.45], [-4.71, 4.73, 29.33], [0.33, 0.94, 29.3], [-4.08, 6.61, 27.36], [-0.3, 11.65, 27.36], [-4.72, 4.73, 25.37], [0.32, 0.94, 25.33], [-4.1, 6.62, 23.36], [-0.31, 11.64, 23.36], [-4.71, 4.73, 21.38], [0.28, 0.95, 21.38], [-4.19, 6.64, 19.43], [-0.34, 11.55, 19.44]], "relaxed_positions_A": [[-1.56, 4.73, 6.51], [-3.15, 3.15, 7.86], [-1.57, 4.72, 9.52], [-3.15, 3.15, 11.05], [-1.57, 4.72, 12.66], [3.15, 9.45, 14.17], [-1.58, 4.74, 15.77], [2.99, 9.34, 17.26], [-1.56, 7.88, 6.51], [-3.15, 6.3, 7.86], [-1.57, 7.87, 9.52], [-3.15, 6.3, 11.05], [-1.57, 7.87, 12.68], [-3.15, 6.3, 14.17], [-1.57, 7.87, 15.87], [-3.04, 6.15, 17.25], [-4.71, 7.88, 6.51], [-6.29, 6.3, 7.86], [-4.72, 7.87, 9.52], [0.0, 0.0, 11.05], [1.57, 1.58, 12.66], [-0.0, 0.0, 14.17], [1.56, 1.57, 15.77], [-6.15, 6.4, 17.26], [1.58, 4.73, 6.51], [0.0, 3.15, 7.86], [1.58, 4.72, 9.52], [0.0, 3.15, 11.05], [1.57, 4.72, 12.66], [-0.01, 3.15, 14.18], [1.57, 4.72, 15.79], [-0.11, 3.37, 17.28], [1.58, 7.88, 6.51], [0.0, 6.3, 7.86], [1.58, 7.87, 9.52], [0.0, 6.3, 11.05], [1.58, 7.87, 12.66], [-0.0, 6.31, 14.18], [1.58, 7.88, 15.77], [0.21, 6.41, 17.28], [-4.71, 4.73, 6.51], [0.0, 9.45, 7.86], [-4.72, 4.72, 9.52], [0.0, 9.45, 11.05], [1.57, 11.02, 12.66], [-0.0, 9.45, 14.17], [1.57, 11.02, 15.78], [-0.11, 9.6, 17.26], [-1.56, 11.03, 6.51], [-3.15, 9.45, 7.86], [-1.57, 11.02, 9.52], [3.15, 3.15, 11.05], [4.72, 4.72, 12.66], [-3.15, 9.44, 14.18], [4.73, 4.71, 15.77], [2.94, 3.04, 17.28], [-1.56, 1.58, 6.51], [3.15, 6.3, 7.86], [-1.57, 1.58, 9.52], [3.15, 6.3, 11.05], [4.72, 7.87, 12.68], [3.16, 6.3, 14.18], [4.72, 7.87, 15.87], [3.26, 6.09, 17.28], [0.32, 7.25, 29.34], [-0.94, 9.76, 29.31], [0.95, 9.13, 27.37], [-1.57, 7.87, 27.37], [0.32, 7.25, 25.38], [-0.94, 9.76, 25.34], [0.97, 9.13, 23.37], [-1.57, 7.87, 23.44], [0.21, 7.29, 21.38], [-0.95, 9.72, 21.38], [1.06, 9.11, 19.43], [-1.57, 7.87, 18.95], [4.1, 5.99, 29.34], [2.84, 8.5, 29.31], [-1.56, 1.58, 27.37], [2.21, 6.62, 27.37], [4.1, 5.99, 25.38], [2.84, 8.5, 25.34], [-1.57, 1.58, 23.44], [2.2, 6.62, 23.35], [4.15, 6.1, 21.38], [2.88, 8.5, 21.37], [-1.57, 1.58, 18.95], [2.12, 6.63, 19.48], [-0.94, 3.47, 29.34], [-2.2, 5.99, 29.31], [-0.31, 5.36, 27.37], [-2.83, 4.1, 27.37], [-0.94, 3.47, 25.38], [-2.2, 5.98, 25.34], [-0.31, 5.34, 23.35], [-2.82, 4.11, 23.37], [-0.99, 3.35, 21.38], [-2.19, 6.03, 21.37], [-0.32, 5.27, 19.48], [-2.8, 4.21, 19.43], [-3.45, 8.51, 29.34], [1.58, 4.73, 29.31], [3.47, 4.1, 27.37], [0.95, 2.84, 27.37], [-3.46, 8.51, 25.38], [1.58, 4.73, 25.34], [3.47, 4.11, 23.35], [0.96, 2.84, 23.35], [-3.35, 8.46, 21.38], [1.58, 4.73, 21.39], [3.49, 4.18, 19.48], [1.04, 2.82, 19.48], [-4.71, 4.73, 29.34], [0.32, 0.95, 29.31], [-4.08, 6.61, 27.37], [-0.31, 11.65, 27.37], [-4.72, 4.73, 25.38], [0.32, 0.95, 25.34], [-4.1, 6.62, 23.37], [-0.31, 11.64, 23.37], [-4.72, 4.73, 21.4], [0.28, 0.95, 21.38], [-4.2, 6.64, 19.43], [-0.34, 11.54, 19.43]], "largest_force_eV_per_A": 0.066}, "run_times": ["structure search with the learned potential PET-MAD and D3 (124 atoms): 257 s on 16 vCPUs (AMD EPYC).", "r²SCAN+rVV10 relaxation of a slab in our DFT code, 5 runs (60 to 124 atoms): 42 to 629 s each on 16 vCPUs (Intel Xeon).", "r²SCAN+rVV10 single point of a slab in our DFT code, 5 runs (60 to 124 atoms): 51 to 388 s each on 16 vCPUs (Intel Xeon)."]}